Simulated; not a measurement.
{"formula": "Ir3Zn2Si", "space_group": "Cmmm", "property": "electric field gradients and quadrupole couplings", "method": {"name": "r²SCAN", "program": "dft", "known_error": "These runs use's own PAW data, which differ from the ground state's."}, "notes": ["The gradients are for atoms at rest. Vzz is the tensor's principal value of largest size. A coupling is the size of eQVzz/h, for the isotope's tabulated quadrupole moment Q (Stone, IAEA, INDC(NDS)-0833, 2021). A site's number counts its element's sites in the structure's order.", "Spin–orbit coupling is left out, which can move the gradients at and beside Ir. In our tests it moved some heavy elements' by next to nothing, and Bi's in Bi₂Se₃ by over half."], "caution": "Some of these results are doubtful; see the notes after them.", "values": {"sites": {"Ir1": {"Vzz_1e21_V_per_m2": -4.66, "asymmetry": 0.71, "Vzz_axis": "along a", "isotope": "191Ir", "quadrupole_coupling_size_MHz": 91.9, "highest_NQR_line_MHz": 49.6}, "Ir2": {"Vzz_1e21_V_per_m2": -4.97, "asymmetry": 0.88, "Vzz_axis": "towards a neighbouring Zn", "isotope": "191Ir", "quadrupole_coupling_size_MHz": 98.0, "highest_NQR_line_MHz": 54.9}, "Zn1": {"Vzz_1e21_V_per_m2": 1.87, "asymmetry": 0.84, "isotope": "67Zn", "quadrupole_coupling_size_MHz": 5.52, "highest_NQR_line_MHz": 1.5}, "Zn2": {"Vzz_1e21_V_per_m2": -1.88, "asymmetry": 0.5, "isotope": "67Zn", "quadrupole_coupling_size_MHz": 5.55, "highest_NQR_line_MHz": 1.59}, "Zn3": {"Vzz_1e21_V_per_m2": 1.85, "asymmetry": 0.93, "isotope": "67Zn", "quadrupole_coupling_size_MHz": 5.45, "highest_NQR_line_MHz": 1.46}, "Si": {"Vzz_1e21_V_per_m2": -0.39, "asymmetry": 0.75}}}, "structure": {"cell": {"a": 4.189, "b": 12.574, "c": 6.031}, "sites": [["Ir", "4k", 0, 0, 0.2582], ["Ir", "8n", 0, 0.3286, 0.2663], ["Zn", "2b", 0.5, 0, 0], ["Zn", "2c", 0.5, 0, 0.5], ["Zn", "4i", 0, 0.1664, 0], ["Si", "4j", 0, 0.1611, 0.5]], "relaxed_in": "r²SCAN", "starting_structure": "a calculated one from the Alexandria database"}, "ground_state": {"method": "r²SCAN", "program": "dft", "energy_above_hull_meV_per_atom": 0, "magnetic_order": "none"}, "notes_on_the_results": {"notes": ["At Ir1, a coarser mesh of k-points changes the gradient by 6%.", "At Ir2, a coarser mesh of k-points changes the gradient by 8%.", "By Löwdin's projections in the DFT code, Ir1's d orbitals hold 8.38 electrons, and dxy + dx²−y² − (dxz + dyz)/2 − dz² is −0.11, with z along the axis of Vzz; Ir2's d orbitals hold 8.32 electrons, and dxy + dx²−y² − (dxz + dyz)/2 − dz² is −0.09, with z along the axis of Vzz. These counts move charge from anions to cations, so they compare only between sites with like neighbours, and to about 0.03 electron. A positive imbalance makes Vzz more positive, but uneven p orbitals, which aren't counted, often outweigh it.", "The gradient at Ir1 and Ir2 is less sure than the known error says.", "At Zn1, Zn2, Zn3 and Si, a coarser mesh of k-points may change the gradient by up to a quarter, or by 0.04 × 10²¹ V/m² where it is small.", "Where the asymmetry is near 1, Vzz's sign and axis say little."]}, "run_times": {"this_property": ["r²SCAN single point with electric field gradients (12 atoms, 1,200 k-points): 1.9 min on 4 vCPUs (Intel Xeon).", "r²SCAN single point with electric field gradients on a coarser k-mesh as a check (12 atoms, 540 k-points): 45 s on 4 vCPUs (Intel Xeon).", "r²SCAN single point (12 atoms, 540 k-points): 45 s on 4 vCPUs (AMD EPYC).", "Together these used 14 vCPU-minutes."]}}